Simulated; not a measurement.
{"formula": "Zr2V4Ga3N3", "space_group": "C2/c", "property": "electric field gradients and quadrupole couplings", "method": {"name": "r²SCAN", "program": "dft", "known_error": "In our tests on 74 crystals, none a known magnet or with a U, 83 quadrupole couplings lay typically 10% from the measured ones, but small ones can be far off, and in four salts with nearly degenerate d orbitals Fe's Mössbauer splittings were mostly 1.6 to 3 times too large."}, "notes": ["The gradients are for atoms at rest. Vzz is the tensor's principal value of largest size. A coupling is the size of eQVzz/h, for the isotope's tabulated quadrupole moment Q (Stone, IAEA, INDC(NDS)-0833, 2021). A site's number counts its element's sites in the structure's order.", "The gradients are those of the magnetic state, whose order, uneven filling of the orbitals or slight distortion can give a site a gradient or an asymmetry that the structure's symmetry forbids. Where it makes a site's atoms differ, the largest is given. An NQR line leaves out the hyperfine field of that order, which would split it."], "caution": "The crystal's structure or ground state is in some doubt; see the notes after the results.", "structure": {"cell": {"a": 9.07, "b": 5.252, "c": 13.223, "beta": 103.23}, "sites": [["Zr", "8f", 0.0439, 0.0819, 0.8869], ["V", "8f", 0.1094, 0.4167, 0.0757], ["V", "8f", 0.2245, 0.4178, 0.4243], ["Ga", "4e", 0, 0.4466, 0.25], ["Ga", "8f", 0.2353, 0.1519, 0.2501], ["N", "4c", 0.25, 0.25, 0], ["N", "8f", 0.0812, 0.2442, 0.4998]], "relaxed_in": "r²SCAN", "starting_structure": "a calculated one from the Open Quantum Materials Database"}, "values": {"sites": {"Zr": {"Vzz_1e21_V_per_m2": -0.68, "asymmetry": 0.3, "isotope": "91Zr", "quadrupole_coupling_size_MHz": 2.9, "highest_NQR_line_MHz": 0.854}, "V1": {"Vzz_1e21_V_per_m2": -0.85, "asymmetry": 0.45, "isotope": "51V", "quadrupole_coupling_size_MHz": 1.07, "highest_NQR_line_MHz": 0.225}, "V2": {"Vzz_1e21_V_per_m2": -1.09, "asymmetry": 0.23, "isotope": "51V", "quadrupole_coupling_size_MHz": 1.37, "highest_NQR_line_MHz": 0.292}, "Ga1": {"Vzz_1e21_V_per_m2": -10.6, "asymmetry": 0.09, "Vzz_axis": "at 89° to its shortest bond (to Ga)", "isotope": "69Ga", "quadrupole_coupling_size_MHz": 43.7, "highest_NQR_line_MHz": 21.9}, "Ga2": {"Vzz_1e21_V_per_m2": -10.5, "asymmetry": 0.08, "Vzz_axis": "at 89° to its shortest bond (to Ga)", "isotope": "69Ga", "quadrupole_coupling_size_MHz": 43.4, "highest_NQR_line_MHz": 21.7}, "N1": {"Vzz_1e21_V_per_m2": 0.95, "asymmetry": 0.41, "isotope": "14N", "quadrupole_coupling_size_MHz": 0.469, "highest_NQR_line_MHz": 0.4}, "N2": {"Vzz_1e21_V_per_m2": 0.34, "asymmetry": 0.47, "isotope": "14N", "quadrupole_coupling_size_MHz": 0.167, "highest_NQR_line_MHz": 0.145}}}, "ground_state": {"method": "r²SCAN", "program": "dft", "energy_above_hull_meV_per_atom": 0, "magnetic_order": "antiferromagnetic"}, "notes_on_the_results": {"notes": ["By Löwdin's projections, Ga1's p orbital along the axis of Vzz holds 1.05 electrons, and the two across it 0.75 each on average; Ga2's p orbital along the axis of Vzz holds 1.05 electrons, and the two across it 0.75 each on average. These counts move charge from anions to cations, so they compare only between sites with like neighbours, and to about 0.03 electron. In our tests such counts followed large changes of a gradient, but not always those of about 10%.", "At Zr, V1, V2, N1 and N2, a coarser mesh of k-points may change the gradient by up to a quarter, or by 0.04 × 10²¹ V/m² where it is small.", "The remaining notes are on the crystal's structure and ground state.", "Only some starts reach its moments, and DFT often gives such a metal moments that the real one lacks, so this one's may not be real."]}, "run_times": {"this_property": ["r²SCAN single point with electric field gradients, 2 runs (24 atoms, spin-polarised): 6.7 min (288 k-points) and 13 min (676 k-points) on 16 vCPUs (Intel Xeon).", "r²SCAN single point (24 atoms, 288 k-points, spin-polarised): 5.9 min on 16 vCPUs (Intel Xeon).", "Together these used 6.9 vCPU-hours."]}}